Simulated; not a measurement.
{"formula": "CuPt2S4", "space_group": "P2/m", "property": "point defect", "of": {"defect": "interstitial H"}, "method": {"name": "HSE06 supercell at one k-point, with the atoms held where r²SCAN left them after a search in PBEsol, and corrected for its size", "program": "VASP 6.6.1, with our DFT code for the band gap and the permittivities, and pydefect 0.10.1 for the correction", "known_error": "Hydrogen's levels were 0.09 eV from measured ones on average in eight semiconductors."}, "notes": ["Charges from +1 to −1 were calculated, in a supercell of 56 atoms whose images lie 9.7 Å apart. There, at one mean-value k-point, away from Γ, VASP relaxed twelve defect structures with PBEsol, and then, with r²SCAN, the best at each charge that the defect held. A relaxation stops, often at its first step in the second functional, once it is predicted to gain under 4 meV more in the first or 8 meV in the second, and that gain is counted. One that runs out of steps may have up to 50 meV left. The size correction (after Kumagai and Oba) uses a static permittivity of 14 to 25 by axis.", "This method can miss carriers that trap themselves on low-spin Co in its oxides, so it may miss one on Pt here, and a shallow level may in truth be deep.", "Only its likeliest places were calculated, so a lower one may have been missed. Only the nearest neighbours are listed, so longer bonds may be left out.", "A shallow level's depth isn't the hybrid's own, since the model takes its mass and permittivity from the study in r²SCAN.", "The remaining notes are on the crystal's structure and ground state.", "r²SCAN puts Cu's and Ag's filled d levels too high, so such a compound's gap is typically 0.6 to 1.1 eV too narrow, and can close."], "values": {"host_band_gap_eV": 0.9, "stable_charges": [1, 0], "transition_levels": [{"charges": "+1/0", "above_valence_band_eV": 0.89, "below_conduction_band_eV": 0.01, "kind": "shallow donor"}]}, "structure": {"cell": {"a": 6.23, "b": 6.931, "c": 6.417, "beta": 115.22}, "sites": [["Cu", "2m", 0.1612, 0, 0.3577], ["Pt", "1b", 0, 0.5, 0], ["Pt", "1h", 0.5, 0.5, 0.5], ["Pt", "2j", 0.5, 0.2484, 0], ["S", "2m", 0.2468, 0, 0.755], ["S", "2n", 0.2366, 0.5, 0.783], ["S", "4o", 0.2834, 0.2676, 0.2308]], "relaxed_in": "r²SCAN", "starting_structure": "a calculated one from the Materials Project"}, "ground_state": {"method": "r²SCAN", "program": "our DFT code", "energy_above_hull_meV_per_atom": 0, "magnetic_order": "none"}, "notes_on_the_results": {"notes": ["VASP then ran HSE06 on four of the defect's structures and on the perfect cell, with the atoms held. Those are the states that were stable in r²SCAN or might become so, and the hybrid hasn't tested any other charge. The valence-band top is the perfect cell's highest level, moved by r²SCAN's step from its k-point to the true top, and the gap of 0.9 eV is HSE06's by our DFT code. These values leave out spin–orbit coupling, which widens the ground state's gap by 0.07 eV.", "As the Fermi level rises through the gap, the defect's charge goes from +1 to 0. (+1/0) is shallow: no deeper state of its electron was found, and a hydrogen-like model with a calculated band mass of 0.3 free-electron masses binds it by roughly 0.013 eV. No negative state was found to be stable in the gap (though the crossing (+1/−1) lies only 0.10 eV inside the conduction band).", "Counting from the valence-band top, the study from r²SCAN's energies, in the same gap, has (+1/0) shallow, about 0.013 eV from the conduction-band bottom by a hydrogen-like model.", "At a charge of +1, it has 1 S at 1.34 Å, and one Cu atom has moved 0.8 Å away from it."]}, "run_times": {"this_property": ["Our DFT code, r²SCAN single point (14 atoms, 40 k-points): 9 s on 4 vCPUs (AMD EPYC).", "Our DFT code, HSE06 single point with band energies (14 atoms, 72 k-points, bands at 6 k-points): 4.0 min on 16 vCPUs (AMD EPYC).", "Our DFT code, HSE06 single point (14 atoms, 72 k-points): 3.0 min on 16 vCPUs (AMD EPYC).", "Our DFT code, r²SCAN single point with band energies (14 atoms, 90 k-points, bands at 4 k-points): 18 s on 4 vCPUs (AMD EPYC).", "Our DFT code, r²SCAN DFPT Γ-point phonons, permittivity and Born charges with their ground state (14 atoms, 168 k-points, further k-points of its own for the field's response): 4.8 min on 16 vCPUs (AMD EPYC).", "pydefect, finite-size charge corrections, 14 runs: 2 to 3 s each on 4 vCPUs, summing to 30 s.", "Its runs, timed or not, include those on the perfect crystal, and the semilocal search for the defect's structures."]}}